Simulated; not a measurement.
{"formula": "C3H7CoNO7", "space_group": "P2_12_12_1", "property": "orbital make-up of the electronic states", "method": {"name": "r²SCAN+U+rVV10 (U = 2.3 eV on Co), with Löwdin's projections of the states", "program": "our DFT code", "known_error": "In our tests on eleven compounds of Cr to Ni, VASP's U, which acts on other orbitals than our DFT code's, gave the d states 1 to 9 points more of the valence edge, in one made the lowest empty state another band's, and moved the d states' centre up by up to 0.4 eV and the anion's p down by up to 0.6 in the five where those were compared, while another choice of orbitals often changes a share by 10 to 60% of itself."}, "notes": ["Our DFT code projects the states on free atoms' orbitals, made orthogonal by Löwdin's method, and our own script averages over energy, so counts and shares are approximate.", "A shell's centre is the mean energy of the middle 80% of its filled states, over all its element's atoms, and its marks are the means around their 10% and 90% points. Its count includes its share of the bonds, so a formally empty shell has one too.", "What a shell has below the lowest energy that is counted, as in the 2s bands of N, O and F, is left out, so its count can be short.", "Energies are from the valence-band top, and states are counted down to −12 eV. A shell may have gaps between its marks, so its centre is a mean and needn't be a level. Weight in a distant band can pull a mark far out, and the centre too.", "The U lowers the filled states of the shell that it acts on and raises the empty ones, so these figures depend on its size.", "The shares of the highest filled and the lowest empty state are means over any states that are degenerate with them. Those within 0.3 eV can differ, since a flatter band nearby can outweigh that state.", "The rest of the states lies in shells that aren't named, such as most elements' outer s, or in no orbital, as between the atoms. Most metals' empty p shells aren't projected on, so their neighbours' counts and shares take in part of that weight.", "The remaining notes are on the crystal's structure and ground state.", "In our tests on oxides, the gap in r²SCAN with a U missed measured ones by 0.5 eV on average, and was about as often too wide as too narrow.", "r²SCAN+U+rVV10 can choose the wrong magnetic order, or give one to a crystal that really has none."], "caution": "The crystal's structure or ground state is in some doubt; see the notes after the results.", "values": {"filled_shells": {"N 2p": {"electrons_per_atom": 3.6, "centre_eV": -8.28, "lower_mark_eV": -9.8, "upper_mark_eV": -4.4}, "H 1s": {"electrons_per_atom": 0.6, "centre_eV": -6.86, "lower_mark_eV": -10.0, "upper_mark_eV": -1.6}, "Co 3d": {"electrons_per_atom": 7.2, "centre_eV": -2.03, "lower_mark_eV": -5.0, "upper_mark_eV": -0.1}, "C 2p": {"electrons_per_atom": 1.9, "centre_eV": -6.57, "lower_mark_eV": -9.4, "upper_mark_eV": -4.3}, "O 2p": {"electrons_per_atom": 4.7, "centre_eV": -3.92, "lower_mark_eV": -8.2, "upper_mark_eV": -1.2}}, "shares_within_0.3_eV_of_the_valence_band_top_percent": {"Co 3d": 62, "O 2p": 33, "H 1s": 2, "C 2p": 1, "the rest": 2}, "shares_within_0.3_eV_of_the_conduction_band_bottom_percent": {"Co 3d": 85, "C 2p": 8, "O 2p": 4, "the rest": 2}, "shares_of_the_highest_filled_state_percent": {"Co 3d": 63, "O 2p": 33, "H 1s": 2, "C 2p": 1, "the rest": 1}, "shares_of_the_lowest_empty_state_percent": {"Co 3d": 82, "C 2p": 10, "O 2p": 5, "the rest": 2}}, "structure": {"cell": {"a": 7.638, "b": 7.727, "c": 12.762}, "sites": [["N", "4a", -0.0008, 0.134, 0.2683], ["H", "4a", 0.0471, 0.659, 0.719], ["H", "4a", 0.0587, 0.1029, 0.3391], ["H", "4a", 0.092, 0.7313, 0.2193], ["H", "4a", 0.0933, 0.1737, 0.2137], ["H", "4a", 0.0935, 0.8091, 0.0402], ["H", "4a", 0.205, 0.5281, 0.2909], ["H", "4a", 0.2317, 0.7109, 0.4664], ["Co", "4a", 0.0606, 0.9931, 0.5864], ["C", "4a", 0.078, 0.2227, 0.7636], ["C", "4a", 0.1848, 0.2777, 0.0363], ["C", "4a", 0.1815, 0.7856, 0.973], ["O", "4a", 0.043, 0.3578, 0.0401], ["O", "4a", 0.0848, 0.4867, 0.2735], ["O", "4a", 0.1054, 0.3683, 0.8054], ["O", "4a", 0.1443, 0.6681, 0.9096], ["O", "4a", 0.1857, 0.1184, 0.4643], ["O", "4a", 0.1851, 0.1483, 0.7039], ["O", "4a", 0.2398, 0.182, 0.1098]], "relaxed_in": "r²SCAN+U+rVV10 (U = 2.3 eV on Co)", "starting_structure": "a measured one from the Crystallography Open Database"}, "ground_state": {"method": "r²SCAN+U+rVV10", "program": "our DFT code", "energy_above_hull_meV_per_atom": 222, "magnetic_order": "antiferromagnetic"}, "notes_on_the_results": {"notes": ["The remaining notes are on the crystal's structure and ground state.", "The electrons with a U may settle in several states, and this is the lowest that a search found in this cell."]}, "run_times": {"this_property": ["Our DFT code, r²SCAN+U+rVV10 single point with density of states (76 atoms, 48 k-points, 280-point k-mesh for the density of states, spin-polarised): 13 min on 16 vCPUs (Intel Xeon)."]}}